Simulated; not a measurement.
{"formula": "RbMgTiF6", "space_group": "Imma", "property": "refractive index and optical absorption", "method": {"name": "r²SCAN+U by independent particles, moved to HSE06's gap, without excitons, local fields, phonons or spin–orbit coupling", "program": "dft", "known_error": "We have no test on magnets, and in our tests on 54 other crystals with direct gaps over 1.2 eV, it missed the refractive index measured below the gap by 3% on average."}, "notes": ["In a magnet one shift for all transitions is crude, and those within an ion's own shell, which colour many such crystals, are missing.", "The onsets share the error of HSE06's gap. In our tests on 44 magnetic insulators of 3d metals, HSE06 missed the measured gap, mostly an edge of absorption, by 0.7 eV on average, and was usually too wide.", "Coordinates of k are in the reciprocal axes of the conventional cell.", "The remaining notes are on the crystal's structure and ground state.", "In our tests on five chlorides and bromides, the gap in r²SCAN with a U was up to 1.5 eV too narrow. We have tested no fluoride, whose gap may be several eV too narrow.", "r²SCAN+U can choose the wrong magnetic order, or give one to a crystal that really has none.", "A U can give moments to a compound with one d electron that really has none, as it does the metal SrVO₃, and VO₂, whose ions really pair."], "caution": "Some of these results are doubtful; see the notes after them.", "values": {"refractive_index_at_long_wavelengths": 1.43, "electronic_permittivity": 2.05, "refractive_index_at_589_nm": 1.44, "refractive_index_at_589_nm_by_polarisation": {"along a": 1.45, "along b": 1.43, "along c": 1.44}, "birefringence_at_long_wavelengths": 0.012, "birefringence_at_589_nm": 0.011, "abbe_number": 74, "onset_of_direct_absorption_at_1_per_μm_eV": 5.42, "onset_above_band_gap_eV": 2.14, "onset_of_direct_absorption_at_10_per_μm_eV": 8.12, "direct_absorption_at_589_nm_per_μm": 0, "efficiency_of_an_ideal_solar_cell_0.5_μm_thick_by_direct_absorption_percent": 0.2}, "structure": {"cell": {"a": 7.286, "b": 7.382, "c": 10.301}, "sites": [["Rb", "4e", 0, 0.25, 0.5968], ["Mg", "4c", 0.25, 0.25, 0.25], ["Ti", "4a", 0, 0, 0], ["F", "4e", 0, 0.25, 0.3123], ["F", "4e", 0, 0.25, 0.9204], ["F", "16j", 0.1994, 0.0571, 0.1198]], "relaxed_in": "r²SCAN+U (U = 1.4 eV on Ti)", "starting_structure": "a calculated one from the Alexandria database"}, "ground_state": {"method": "r²SCAN+U", "program": "dft", "energy_above_hull_meV_per_atom": 13, "magnetic_order": "ferromagnetic", "kind_of_order_is_decided_in_this_method": false}, "notes_on_the_results": {"notes": ["Every transition is moved up by 1.27 eV, which makes the least direct gap 3.31 eV, as in HSE06. The band gap in HSE06 is 3.27 eV, and without phonons nothing is absorbed between the two.", "The transition across r²SCAN+U's least direct gap, at the zone-boundary point k = (0, 0, 1), is forbidden or nearly so: its Kane energy 2|p|²/m is under 0.01 eV. No transition at that point up to 3.0 eV higher has a mean Kane energy of 1 eV.", "Direct absorption that is under 1 per μm, but can still matter in a thick piece, begins at the least direct gap of 3.31 eV.", "Some polarisation reaches 1 per μm at 3.48 eV, but from 3.52 to 5.34 eV none does, and only at 7.49 eV do they all. By axis, it is first reached at 7.49 eV along a, 3.48 eV along b and 7.40 eV along c. In between, the strongest absorption falls back to 0.00 per μm, at 3.90 eV.", "Up to 10 eV, the mean ε₂, smoothed by 0.1 eV, has peaks of 0.11 at 5.6 eV and 0.96 at 8.9 eV.", "A weaker band lies below the main absorption, and the onset at 1 per μm may be either's.", "The remaining notes are on the crystal's structure and ground state.", "The magnetic order is undecided, since the lowest states are too close to rank with confidence."]}, "run_times": {"this_property": ["HSE06 single point with band energies (18 atoms, 3×3×3 k-mesh, bands at 6 k-points, spin-polarised): 52 s on 16 vCPUs (Intel Xeon).", "r²SCAN+U single point with independent-particle optics (18 atoms, 144 k-points, 72-point k-mesh for the optics, 142 bands, k·p interpolation between the k-points, spin-polarised): 38 s on 16 vCPUs (Intel Xeon).", "r²SCAN+U single point with independent-particle optics (18 atoms, 144 k-points, 1 k-point for the optics, 37 empty bands, spin-polarised): 35 s on 16 vCPUs (Intel Xeon).", "Together these used 33 vCPU-minutes."]}}